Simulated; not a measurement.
{"formula": "IrSb3", "space_group": "Im-3", "property": "band gap's change with temperature", "method": {"name": "the non-adiabatic theory of Allen, Heine and Cardona, with r²SCAN's electrons and harmonic phonons from displaced atoms in a supercell, and a learned potential's thermal expansion", "program": "VASP 6.6.1, with our DFT code for the Born charges, the electronic permittivity and the expansion's effect on the gap; UPET 0.3.1 for the learned potentials; phonopy 4.13.0 to test the phonons; and our own scripts for the force constants, the longest polar waves, Fröhlich's estimate and the expansion", "known_error": "In our tests on tetrahedral group IV, III–V and II–VI semiconductors, 12 slopes near 300 K were typically 12% off measurement, mostly too gentle, and 15 zero-point shifts 40% off (most against the values in Miglio et al., arXiv:2011.12765), mostly too large in size, but other crystals may err far more: in LiH the method missed nearly all of the gap's measured fall from 0 to 300 K."}, "notes": ["Each shift, and each change of the cell, is from the static crystal, whose atoms are at rest. A band edge's shift is positive upward in energy. The edges' wave vectors are the ground state's, and a real or warm crystal may order its valleys otherwise. Excitons, spin–orbit coupling and the phonons' anharmonicity are left out.", "The thermal expansion is by the quasi-harmonic approximation to first order, in the learned potential PET-OMAD, on a structure that the potential relaxed and DFT didn't. Its strains are put on the cell that is given, and DFT gives their effect on the gap.", "Such potentials' expansions are typically 10 to 20% off measurement, and sometimes far more.", "The phonons were calculated in one supercell, of 64 atoms and with one wave vector for its electrons, and interpolated to a mesh of 10×10×10, with a correction for longer polar waves.", "With Sb and Ir, spin–orbit coupling can change an edge and its shift.", "Fröhlich's binding, αħω, is what the field of the polar phonons alone would give a carrier at its band edge, and is only for comparison. Its mass is the square of the mean of √m over directions and over the edge's bands, a polar phonon's energy from the edge.", "The gap at 300 K is the ground state's gap without spin–orbit coupling plus the shift, so it has that gap's error."], "caution": "Some of these results are doubtful; see the notes after them.", "structure": {"cell": {"a": 9.327}, "sites": [["Ir", "8c", 0.25, 0.25, 0.25], ["Sb", "24g", 0, 0.1534, 0.3397]], "relaxed_in": "r²SCAN", "starting_structure": "a measured one from the Crystallography Open Database"}, "values": {"slope_at_300_K_meV_per_K": -0.26, "zero_point_shift_meV": -34, "shift_at_300_K_meV": -90, "change_from_0_to_300_K_meV": -56, "band_gap_at_300_K_in_r²SCAN_eV": 0.27, "by_vibrations_at_a_fixed_lattice": {"slope_at_300_K_meV_per_K": -0.17, "zero_point_shift_meV": -23, "shift_at_300_K_meV": -61}, "by_thermal_expansion": {"slope_at_300_K_meV_per_K": -0.09, "zero_point_shift_meV": -11, "shift_at_300_K_meV": -29}, "valence_edge_at_a_fixed_lattice": {"at": "Γ", "slope_at_300_K_meV_per_K": 0.09, "zero_point_shift_meV": 12, "shift_at_300_K_meV": 32}, "conduction_edge_at_a_fixed_lattice": {"at": "Γ", "slope_at_300_K_meV_per_K": -0.08, "zero_point_shift_meV": -11, "shift_at_300_K_meV": -28}, "frohlich_coupling": {"hole": 0.066, "electron": 0.11}, "frohlich_binding_meV": {"hole": 1, "electron": 2}, "frohlich_mass_m_e": {"hole": 0.05, "electron": 0.15}, "mean_electronic_permittivity": 19.5, "mean_static_permittivity": 25.2, "mean_polar_phonon_meV": 21, "mean_phonon_meV": 18, "rms_displacement_along_one_axis_pm": {"Sb": {"0 K": 3.3, "300 K": 6.8}, "Ir": {"0 K": 2.7, "300 K": 5.7}}, "volume_change_in_a_learned_potential_percent": {"0 K": 0.27, "300 K": 0.73}}, "ground_state": {"method": "r²SCAN", "program": "our DFT code", "energy_above_hull_meV_per_atom": 0, "band_gap_eV": 0.36, "band_gap_with_spin_orbit_eV": 0.37, "magnetic_order": "none"}, "notes_on_the_results": {"notes": ["A second learned potential, PET-MAD, gives its own expansion, likewise of a structure that it relaxed, which moves the gap by −12 meV at 0 K and −33 meV at 300 K, with a slope of −0.098 meV/K.", "Halving that mesh moves the shifts at 0 and 300 K by 6 and 5 meV, and the slope by 0.01 meV/K.", "The gap is narrower than any on which the supercell's one wave vector has been tested, so that may screen the vibrations wrongly.", "In VASP's runs for the vibrations, the gap between the wave vectors of the ground state's edges is 0.35 eV before any shift.", "The remaining notes are on the crystal's structure and ground state.", "In r²SCAN, a gap as narrow as this crystal's is often half the real one, or less."]}, "run_times": {"this_property": ["Our DFT code, r²SCAN single point, 8 runs (16 atoms, 5×5×5 k-mesh): 7 to 8 s each on 4 vCPUs (AMD EPYC), summing to 60 s.", "Our DFT code, r²SCAN DFPT permittivity and Born charges with their ground state (16 atoms, 5×5×5 k-mesh, 9×9×9 k-mesh for the density and further k-points of its own for the field's response): 77 s on 16 vCPUs (AMD EPYC).", "The learned potential PET-OMAD, relaxation, and quasi-harmonic phonons in supercells (16-atom unit cell): 72 s on 4 vCPUs (AMD EPYC).", "Our DFT code, r²SCAN single point with band energies, 8 runs (16 atoms, 4×4×4 k-mesh): from 8 s (bands at 8 k-points) to 20 s (bands at 10 k-points) on 4 vCPUs, summing to 80 s.", "The learned potential PET-MAD, relaxation, and quasi-harmonic phonons in supercells (16-atom unit cell): 78 s on 4 vCPUs (AMD EPYC)."]}}